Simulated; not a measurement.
{"title": "Electromigration: the electrons' wind on Al as it jumps into a vacancy of Al2Ti", "method": "Plane-wave PAW DFT, at 570 eV with a Fermi–Dirac smearing of 0.1 eV and no spin–orbit coupling, in a cell of 120 sites at the cold lattice. r²SCAN relaxed this named jump's ends, from shaken starts, and its path, by a nudged elastic band of five images that also tried three routes to the side, and searched its start and top for lower electronic states. Other routes through the crystal weren't searched here. On a spline through that band, and with no further relaxation, 11 images gave self-consistent Hamiltonians on 4×4×4 k-points, which the program projected on s, p and d orbitals on 2×2×2. The highest energy is that of a parabola through the top three. The wind is from our own script, and not from that program. It sets each Hamiltonian into the infinite crystal, solves for the scattered waves at the Fermi level (broadened by 0.06 eV) to all orders, fills them as a current would with one relaxation time for all, and sums their work on the atom and its yielding neighbours. Between images it interpolates the Hamiltonians by a cubic, and takes more points of that wherever the force peaks. PBEsol, RPBE and LAK take the same path, scaled to each one's own volume of the crystal, and start from the same spin state. This is a jump in the bulk, whereas atoms in a thin line mostly move along its boundaries and faces. LAK's energies aren't given.", "our tests": "From cells of 64 sites to ones of 108 or 125, r²SCAN's K changed by 1 to 11% for the own atoms of Al, Cu and Mo, by 9 µΩ·cm (over half of a value near zero) for Rh's, and by 40% for Ni in NiAl. From about 100 sites to twice as many, it changed by 7% for that jump and by 4% for one of Al in CuAl2. Twice as many images changed it by 2% or less for Mn in Cu and Nb in Al3Nb, by 3 and 12 µΩ·cm (17% and nearly all, of values near zero) for Ir in IrAl and Rh in RhSi, and by 6 to 48% for Co in Cu, Rh, Ir, W and Co2Si, whose electronic state seems to switch on the way. A band of 11 images changed it by at most 5% in five crooked jumps, and twice the broadening raised Mo's by 11%. On unrelaxed jumps in PBEsol, a rough second route through the program's own linear response gave the force at the top within about 15% in Cu and Al and 35% in Mo. The single relaxation time is untested, and matters most where electrons and holes nearly cancel.", "lab check": "This method missed its lab check. Against 14 firmly measured effective charges times resistivities, nearly all in noble or simple metals, the main method had the wrong sign in 1 (sodium, whose cold cell distorted), and erred by a factor of 1.7 on average, with a wrong sign counted as tenfold. Against 14 less certain ones it had the wrong sign in 4, and the factor was 3.3. In transition metals its sign was wrong in 3 of 4. Most measurements include the direct force, and laboratories differ severalfold. We found none for Ru, Mo, Rh, Ir, W or a compound.", "host": {"formula": "Al2Ti", "structure": "space group Cmmm", "space group": "Cmmm (65)", "a, b and c in r²SCAN, Å": [3.916, 12.078, 3.99]}, "jump": {"sites": "from the Al site 2b to the Al site 4j", "length, Å": 2.88, "in units of a, b and c": [0.0, -0.17, 0.5], "its path, in r²SCAN": "With its copies this jump leads only along chains. By itself it then carries matter only that way, so K along the jump needn't be that of the drift."}, "result": {"about": "K is the current's work over the whole jump, divided by the jump's length, the charge e and the current density. It's negative where the atom is pushed along the electrons' flow, towards the anode, and K over the metal's resistivity is the wind's part of this jump's effective charge Z*. The field's direct force isn't in it. An element's measured Z* combines all the jumps that carry it through the crystal, and a solute's also has the flow of vacancies around it.", "the wind's coefficient K, in µΩ·cm, for a current along the jump": {"r²SCAN": -53, "PBEsol": -51, "RPBE": -56, "LAK": -54}, "K with the Fermi level 0.05 eV lower and higher, in r²SCAN": [-54, -51], "direction": "As calculated, with the current along the jump, the wind pushes it along the electrons' flow in each method, and their range is 9% of their mean. K's real sign may be the opposite, since this method often had the wrong sign against the few, uncertain measurements in transition metals. This record's doubts may reach the sign too.", "K for other currents, over the jump's length in their direction, in r²SCAN": {"along b": -101, "along c": -2}, "the size of its mean force at 10 MA/cm², in r²SCAN, eV/µm": 0.053, "the highest energy over the start, with no current, eV": {"r²SCAN": 1.16, "PBEsol": 1.04, "RPBE": 0.99}, "rates": {"about": "The common logarithm of (kT/h) exp(−E/kT), per second, for this jump once the vacancy is there, with the highest energy as E. The prefactor is assumed, so it may be a power of ten or two off. In our tests, larger cells changed such barriers by up to 7%, or by up to about 2.5 powers of ten at 105 °C.", "105 °C": {"r²SCAN": -2.6, "PBEsol": -1.0, "RPBE": -0.3}, "400 °C": {"r²SCAN": 4.5, "PBEsol": 5.4, "RPBE": 5.7}}, "the highest energy over the end, for the jump back, eV": {"r²SCAN": 1.75, "PBEsol": 1.59, "RPBE": 1.52}}, "along the path, in r²SCAN": {"the atom's progress along the jump at each image, Å": [0.05, 0.29, 0.56, 0.86, 1.16, 1.47, 1.77, 2.07, 2.36, 2.62, 2.86], "energy at each image, eV": [0.0, 0.12, 0.43, 0.82, 1.1, 1.14, 0.9, 0.43, -0.08, -0.45, -0.59], "K in each stretch between images, µΩ·cm": [-55, -79, -122, -147, -132, -83, -21, 29, 50, 44], "its nearest atoms in r²SCAN, Å": {"at the start": ["2 Ti at 2.72", "2 Ti at 2.75", "2 Al at 2.76", "2 Al at 2.81", "1 Al at 2.85", "1 Al at 2.90", "1 Al at 2.92"], "at the top": ["2 Al at 2.53", "2 Ti at 2.57"]}, "the whole defect's resistivity, µΩ·cm per at.%": {"by our script, with Ziman's formula, along the jump": {"at the start": 44.2, "at the middle image": 37.9}, "at the start, as a mean over directions": {"by that formula": 38.4, "by the program's own solver, in r²SCAN": 29.0}}}, "doubts": ["Some of these results are doubtful; see the notes after them."], "series": ["The electrons' wind on the host atoms in conductors for wiring"], "structures, in r²SCAN": {"crystal": {"primitive vectors, Å": [[3.9157, 0.0, 0.0], [0.0, 0.0, 3.9897], [1.9578, -6.0389, 0.0]], "atoms, Å": ["Ti 1.9578 -4.1496 0", "Ti 3.9157 -1.8893 0", "Al 1.9578 0 0", "Al 0 0 1.9949", "Al 1.9578 -2.084 1.9949", "Al 3.9157 -3.9549 1.9949"], "supercell, in primitive vectors": [[-1, 0, 2], [-2, -2, -1], [2, -2, 1]]}, "the jump's two sites, Å": [[1.9578, -0.0, 0.0], [1.9578, -2.084, 1.9949]], "the atom and its nearest at the start, from its first site": ["Al 0 -0.05 0.023", "Ti -1.985 -1.907 -0.013", "Ti 1.987 -1.906 -0.013", "Ti 1.948 1.887 0.004", "Ti -1.95 1.887 0.004", "Al 1.933 -0.032 1.995", "Al -1.933 -0.032 1.996", "Al -1.957 0.001 -1.991", "Al 1.957 0.001 -1.992", "Al 0 -2.079 -1.972", "Al 0 2.079 1.995", "Al 0 2.072 -1.99", "Al 3.914 0 0.002", "Al -3.914 0 0.001", "Al 0 -0.049 3.968", "Al 0 0 -3.986", "Ti -0.001 -4.13 -0.004", "Ti 0.001 4.147 0.002", "Al 1.92 -3.916 1.996", "Al -1.92 -3.916 1.995"], "the atom and its nearest at the top, from its first site": ["Al 0 -0.946 0.971", "Al 2.112 0.005 1.999", "Al -2.112 0.005 1.999", "Ti 2.139 -1.947 -0.043", "Ti -2.138 -1.947 -0.044", "Al 0 -0.035 3.894", "Al 0 -2.055 -1.927", "Al 0 2.033 1.983", "Ti 0 -4.066 0.027", "Ti 1.956 1.87 0.011", "Ti -1.956 1.871 0.011", "Al -1.926 -0.007 -1.951", "Al 1.926 -0.007 -1.951", "Al 1.935 -3.908 1.991", "Al -1.935 -3.908 1.991", "Ti -1.974 -1.898 3.966", "Ti 1.974 -1.897 3.966", "Al 3.955 0.017 -0.03", "Al -3.955 0.017 -0.03", "Al 0 2.064 -1.97"]}, "notes_on_the_results": {"doubts": ["Our script's resistivity of the defect at rest is 32% above that of the program's own solver, so its models or its single relaxation time may not suit this case."]}, "run_times": ["r²SCAN relaxation of the perfect crystal (6 atoms): 32 s on 8 vCPUs (AMD EPYC).", "r²SCAN relaxations and nudged elastic band in the DFT code (119 atoms): 7,084 s on 16 vCPUs (AMD EPYC 9755).", "r²SCAN single points along a jump, with their models in local orbitals, in the DFT code (119 atoms): 2,484 s on 32 vCPUs (AMD EPYC).", "PBEsol stresses of the perfect crystal, for its volume, in the DFT code (6 atoms): 42 s on 8 vCPUs (AMD EPYC).", "PBEsol single points along a jump, with their models in local orbitals, in the DFT code (119 atoms): 4,494 s on 32 vCPUs (AMD EPYC 9755).", "RPBE stresses of the perfect crystal, for its volume, in the DFT code (6 atoms): 44 s on 8 vCPUs (AMD EPYC).", "RPBE single points along a jump, with their models in local orbitals, in the DFT code (119 atoms): 2,075 s on 32 vCPUs (AMD EPYC).", "LAK stresses of the perfect crystal, for its volume, in the DFT code (6 atoms): 41 s on 8 vCPUs (AMD EPYC).", "LAK single points along a jump, with their models in local orbitals, in the DFT code (119 atoms): 3,082 s on 32 vCPUs (Intel Xeon).", "r²SCAN residual resistivity in the DFT code (119 atoms): 199 s on 16 vCPUs (AMD EPYC)."]}